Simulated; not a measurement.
{"formula": "LaAg2Cl5", "space_group": "C2/c", "property": "electric field gradients and quadrupole couplings", "method": {"name": "r²SCAN+rVV10", "program": "dft", "known_error": "In our tests on 74 crystals, 83 quadrupole couplings of various elements lay typically 10% from the measured ones, and within 25% four times in five, though small ones can be far off."}, "notes": ["The gradients are for atoms at rest. Vzz is the tensor's principal value of largest size. A coupling is the size of eQVzz/h, for the isotope's tabulated quadrupole moment Q (Stone, IAEA, INDC(NDS)-0833, 2021). A site's number counts its element's sites in the structure's order.", "The remaining notes are on the crystal's structure and ground state.", "r²SCAN+rVV10 puts Cu's and Ag's filled d levels too high, so such a compound's gap is typically 1 to 2 eV too narrow, and can close."], "caution": "Some of these results are doubtful; see the notes after them.", "structure": {"cell": {"a": 12.919, "b": 7.037, "c": 10.064, "beta": 111.43}, "sites": [["Ag", "8f", 0.1168, 0.467, 0.191], ["La", "4a", 0, 0, 0], ["Cl", "4e", 0, 0.8155, 0.25], ["Cl", "8f", 0.0938, 0.3361, 0.4452], ["Cl", "8f", 0.2078, 0.1504, 0.1457]], "relaxed_in": "r²SCAN+rVV10", "starting_structure": "a calculated one from the Alexandria database"}, "values": {"sites": {"Ag": {"Vzz_1e21_V_per_m2": -3.18, "asymmetry": 0.45}, "La": {"Vzz_1e21_V_per_m2": 6.23, "asymmetry": 0.83, "isotope": "139La", "quadrupole_coupling_size_MHz": 31.0, "highest_NQR_line_MHz": 6.16}, "Cl1": {"Vzz_1e21_V_per_m2": -4.56, "asymmetry": 0.44, "Vzz_axis": "at 83° to its shortest bond (to La)", "isotope": "35Cl", "quadrupole_coupling_size_MHz": 9.01, "highest_NQR_line_MHz": 4.65}, "Cl2": {"Vzz_1e21_V_per_m2": 2.23, "asymmetry": 0.23, "Vzz_axis": "at 70° to its shortest bond (to Ag)", "isotope": "35Cl", "quadrupole_coupling_size_MHz": 4.41, "highest_NQR_line_MHz": 2.22}, "Cl3": {"Vzz_1e21_V_per_m2": 6.77, "asymmetry": 0.73, "Vzz_axis": "at 18° to its shortest bond (to Ag)", "isotope": "35Cl", "quadrupole_coupling_size_MHz": 13.4, "highest_NQR_line_MHz": 7.26}}}, "ground_state": {"method": "r²SCAN+rVV10", "program": "dft", "energy_above_hull_meV_per_atom": 97, "magnetic_order": "none"}, "notes_on_the_results": {"notes": ["By Löwdin's projections, Cl1's p orbital along the axis of Vzz holds 1.88 electrons, and the two across it 1.80 each on average; Cl2's p orbital along the axis of Vzz holds 1.84 electrons, and the two across it 1.84 each on average; Cl3's p orbital along the axis of Vzz holds 1.79 electrons, and the two across it 1.86 each on average. These counts move charge from anions to cations, so they compare only between sites with like neighbours, and to about 0.03 electron. In our tests an imbalance of under 0.2 electron followed the gradient poorly.", "Where the asymmetry is near 1, Vzz's sign and axis say little."]}, "run_times": {"this_property": ["r²SCAN+rVV10 single point with electric field gradients (16 atoms, 98 k-points): 23 s on 16 vCPUs (Intel Xeon).", "r²SCAN+rVV10 single point (16 atoms, 98 k-points): 15 s on 16 vCPUs (Intel Xeon).", "Together these used 10 vCPU-minutes."]}}